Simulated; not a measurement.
{"formula": "YAg4Al2", "space_group": "I4/mmm", "property": "Bader charges", "method": {"name": "r²SCAN, with Bader's analysis of the density", "program": "our DFT code", "known_error": "In our tests on over 100 crystals, our DFT code's and VASP's mean charges of an element differed by 0.01 e in the median, and by about 0.3 e at most, in perchlorates, where our DFT code's match a calculation with all the electrons."}, "notes": ["A Bader charge is not an oxidation state: in a salt it's usually smaller, and in an alloy it also counts how the atoms share the space.", "Our own script averages the atoms' charges, and gives any maximum of the density on a bond between two like atoms of a non-metal or metalloid to those atoms.", "Electrons between the atoms, as in an electride, count as an atom's unless the density has a maximum there."], "values": {"mean_charges_e": {"Y": 1.73, "Ag": -0.83, "Al": 0.79}, "mean_basin_volumes_Å3": {"Y": 15.8, "Ag": 21.5, "Al": 13.0}}, "structure": {"cell": {"a": 6.905, "c": 5.363}, "sites": [["Y", "2a", 0, 0, 0], ["Ag", "8h", 0.3023, 0.3023, 0], ["Al", "4d", 0, 0.5, 0.25]], "relaxed_in": "r²SCAN", "starting_structure": "a calculated one from the Alexandria database"}, "ground_state": {"method": "r²SCAN", "program": "our DFT code", "energy_above_hull_meV_per_atom": 38, "magnetic_order": "none"}, "run_times": {"this_property": ["Our DFT code, r²SCAN single point with Bader charges (7 atoms, 9×9×9 k-mesh): 16 s on 4 vCPUs (AMD EPYC)."]}}